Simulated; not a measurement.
{"formula": "Li6NiFe(CO3)2(PO4)2", "space_group": "Pm", "property": "refractive index and optical absorption", "method": {"name": "r²SCAN+U by independent particles, moved to HSE06's gap, without excitons, local fields, phonons or spin–orbit coupling", "program": "dft", "known_error": "We have no test on magnets, and in our tests on 54 other crystals with direct gaps over 1.2 eV, it missed the refractive index measured below the gap by 3% on average."}, "notes": ["In a magnet one shift for all transitions is crude, and those within an ion's own shell, which colour many such crystals, are missing.", "The onsets share the error of HSE06's gap. In our tests on 44 magnetic insulators of 3d metals, HSE06 missed the measured gap, mostly an edge of absorption, by 0.7 eV on average, and was usually too wide.", "The remaining notes are on the crystal's structure and ground state.", "In our tests on oxides, the gap in r²SCAN with a U missed measured ones by 0.5 eV on average, and was about as often too wide as too narrow.", "r²SCAN+U can choose the wrong magnetic order, or give one to a crystal that really has none."], "values": {"refractive_index_at_long_wavelengths": 1.65, "electronic_permittivity": 2.72, "refractive_index_at_589_nm": 1.67, "refractive_index_at_589_nm_by_polarisation": {"along b": 1.61, "at 27° from a": 1.68, "at 21° from c": 1.71}, "birefringence_at_long_wavelengths": 0.09, "birefringence_at_589_nm": 0.095, "abbe_number": 56, "onset_of_direct_absorption_at_1_per_μm_eV": 5.43, "onset_above_band_gap_eV": 1.97, "onset_of_direct_absorption_at_10_per_μm_eV": 5.69, "direct_absorption_at_589_nm_per_μm": 0, "efficiency_of_an_ideal_solar_cell_0.5_μm_thick_by_direct_absorption_percent": 0.0}, "structure": {"cell": {"a": 4.929, "b": 6.343, "c": 8.403, "beta": 96.29}, "sites": [["Li", "1a", 0, 0, 0], ["Li", "1b", 0.4053, 0.5, 0.2075], ["Li", "2c", 0.4736, 0.2392, 0.8312], ["Li", "2c", 0.9386, 0.2677, 0.377], ["Ni", "1a", 0.4135, 0, 0.4337], ["Fe", "1b", 0.992, 0.5, 0.771], ["C", "1a", 0.5278, 0, 0.1457], ["C", "1b", 0.8731, 0.5, 0.0672], ["P", "1a", 0.9368, 0, 0.6904], ["P", "1b", 0.476, 0.5, 0.5119], ["O", "1a", 0.0455, 0, 0.5278], ["O", "1a", 0.2771, 0, 0.1729], ["O", "1a", 0.599, 0, 0.003], ["O", "1a", 0.6211, 0, 0.6659], ["O", "1a", 0.7097, 0, 0.2694], ["O", "1b", 0.123, 0.5, 0.0395], ["O", "1b", 0.3777, 0.5, 0.6775], ["O", "1b", 0.6873, 0.5, 0.9454], ["O", "1b", 0.7924, 0.5, 0.5314], ["O", "1b", 0.8048, 0.5, 0.2101], ["O", "2c", 0.0417, 0.1876, 0.7979], ["O", "2c", 0.3662, 0.3114, 0.4076]], "relaxed_in": "r²SCAN+U (U = 2.4 eV on Ni and 2.5 eV on Fe)", "starting_structure": "a calculated one from the Materials Project"}, "ground_state": {"method": "r²SCAN+U", "program": "dft", "energy_above_hull_meV_per_atom": 52, "magnetic_order": "antiferromagnetic"}, "notes_on_the_results": {"notes": ["Every transition is moved up by 0.77 eV, which makes the least direct gap 3.46 eV, as in HSE06. That is also its band gap.", "The transition across r²SCAN+U's least direct gap is forbidden or nearly so: its Kane energy 2|p|²/m is under 0.01 eV. No transition at that point up to 3.0 eV higher has a mean Kane energy of 1 eV.", "Direct absorption that is under 1 per μm, but can still matter in a thick piece, begins at the least direct gap of 3.46 eV.", "Some polarisation reaches 1 per μm at 5.40 eV, and at 5.71 eV all of them do, a spread of 0.31 eV. The first polarisation lies at 4° from b and the last nearly perpendicular to the bc plane, 89° apart. In between, the strongest absorption falls back to 0.49 per μm, at 5.60 eV.", "Up to 10 eV, the mean ε₂, smoothed by 0.1 eV, has peaks of 0.82 at 5.7 eV, 0.38 at 6.4 eV and 3.0 at 8.8 eV."]}, "run_times": {"this_property": ["HSE06 single point with band energies (52 atoms, 18 k-points, bands at 6 k-points, spin-polarised): 2.5 min on 32 vCPUs (Intel Xeon).", "r²SCAN+U single point with independent-particle optics (52 atoms, 72 k-points, 300 bands, k·p interpolation between the k-points, spin-polarised): 8.5 min on 16 vCPUs (Intel Xeon).", "r²SCAN+U single point with independent-particle optics (52 atoms, 72 k-points, 1 k-point for the optics, 93 empty bands, spin-polarised): 9.8 min on 16 vCPUs (Intel Xeon).", "Together these used 6.2 vCPU-hours."]}}